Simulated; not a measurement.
{"formula": "RbSi2O4(OH)", "space_group": "Pna2_1", "property": "relaxed structure and formation energy", "method": {"name": "r²SCAN", "program": "dft", "known_error": "On oxides and halides in our tests, it missed measured formation enthalpies by 0.07 eV per atom and volumes by 1% on average. Its competing phases and elements may have used any of our builds. Put on one zero, their energies agreed within 0.13 meV per atom in nine of ten, but about one magnetic run in fifty ended in another state."}, "notes": ["A learned potential took the relaxation's first steps, and DFT finished it. No distortion of lower symmetry was looked for, except any that an order of spins or orbitals brings, so the crystal may be unstable against one.", "The hull is built from a list of measured and predicted phases of these elements, in the same method. Most of those were relaxed by a learned potential and then loosely by DFT, which in a few left the potential's cell as it was.", "A label such as Si1 counts that element's sites, in the structure's order.", "Our list of phases has no other structure of this formula, so none was compared.", "The gap in r²SCAN is typically 20 to 30% too narrow, by our tests."], "values": {"formation_energy_eV_per_atom": -2.58, "energy_above_hull_meV_per_atom": 0, "cohesive_energy_eV_per_atom": 5.54, "band_gap_eV": 5.6, "gap_is_direct": true, "least_direct_gap_eV": 5.6, "density_g_per_cm3": 2.9, "volume_Å3_per_atom": 14.17, "magnetic_order": "none", "dimensions_of_bonding": 3, "is_polar": true, "nearest_neighbours_Å": {"H–O": 1.07, "Si–O": 1.58, "Rb–O": 2.91}, "neighbours": {"Rb": "10 O (6 at 2.91 to 3.04 and 4 at 3.56 to 3.68 Å) [2 more O at 3.98 to 4.06 Å]", "H": "2 O at 1.07 and 1.39 Å (179° apart)", "Si1 and Si2": "4 O at 1.58 to 1.64 Å [SiO₄ tetrahedron, angles 105 to 114°]", "O1": "1 H at 1.39 Å, 1 Si at 1.58 Å and 2 Rb at 2.91 and 2.94 Å", "O2": "1 H at 1.07 Å, 1 Si at 1.61 Å and 2 Rb at 2.92 and 2.96 Å", "O3": "2 Si at 1.63 and 1.64 Å (144° apart) and 2 Rb at 3.56 and 3.57 Å", "O4 and O5": "2 Si at 1.62 to 1.64 Å (136 to 140° apart) and 1 Rb at 3.00 to 3.04 Å"}, "shortest_distances_of_other_pairs_Å": {"Si–Si": 3.03, "Rb–Si": 3.8}, "lowest_mixture_of_other_formulas": [{"formula": "RbSiO2(OH)", "space_group": "Aem2", "share_of_atoms": 0.667, "formation_energy_eV_per_atom": -2.337, "structure_is_by_analogy": true}, {"formula": "SiO2", "space_group": "P3_221", "share_of_atoms": 0.333, "formation_energy_eV_per_atom": -3.021, "structure_is_from": "the Materials Project"}], "energy_above_that_mixture_meV_per_atom": -15}, "structure": {"cell": {"a": 12.805, "b": 4.804, "c": 8.29}, "sites": [["Rb", "4a", 0.0365, 0.032, 0], ["H", "4a", 0.0139, 0.5175, 0.2518], ["Si", "4a", 0.1861, 0.5105, 0.6896], ["Si", "4a", 0.1922, 0.5064, 0.3154], ["O", "4a", 0.0773, 0.6371, 0.7413], ["O", "4a", 0.0831, 0.6412, 0.2593], ["O", "4a", 0.1901, 0.4021, 0.502], ["O", "4a", 0.2154, 0.2358, 0.798], ["O", "4a", 0.2174, 0.2333, 0.2062]], "relaxed_in": "r²SCAN", "before_relaxation": {"source": "a guess, made by putting other elements into another crystal's structure, and relaxing or resizing it with learned potentials", "space_group": "Pna2_1", "cell": {"a": 12.763, "b": 4.848, "c": 8.319}, "sites": [["Rb", "4a", 0.0399, 0.0396, 0], ["H", "4a", 0.0145, 0.5199, 0.2512], ["Si", "4a", 0.1852, 0.5203, 0.6902], ["Si", "4a", 0.1928, 0.5168, 0.3152], ["O", "4a", 0.0753, 0.6402, 0.7423], ["O", "4a", 0.083, 0.6468, 0.2577], ["O", "4a", 0.1907, 0.4187, 0.5022], ["O", "4a", 0.215, 0.2454, 0.7962], ["O", "4a", 0.2189, 0.2436, 0.209]]}}, "notes_on_the_results": {"notes": ["Through its 4 O, each Si shares corners with 3 Si (Si–O–Si 136 to 144°). That count leaves out Rb.", "The formation energy is relative to bcc Rb, H₂ molecules, diamond Si and O₂ molecules.", "The relaxed crystal is itself among the listed phases, one built by analogy with a form of KHSi₂O₅.", "No moments survive from a start with parallel spins.", "The band gap is direct, at Γ."]}, "run_times": {"relaxation_and_ground_state": ["The learned potential PET-MAD, first guess at the structure, which DFT may not use (36 atoms): 15 s on 4 vCPUs (AMD EPYC).", "r²SCAN single point, 2 runs (36 atoms): 22 s (96 k-points) and 23 s (24 k-points, spin-polarised) on 16 vCPUs (Intel Xeon).", "r²SCAN relaxation (36 atoms, 24 k-points, 8 steps): 28 s on 16 vCPUs (Intel Xeon).", "r²SCAN single point with band energies, 2 runs (36 atoms, 24 k-points): 17 s (bands at 9 k-points) and 37 s (bands at 54 k-points) on 16 vCPUs (Intel Xeon).", "Together these used 35 vCPU-minutes."]}}